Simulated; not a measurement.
{"formula": "Hf3Cu4Ga2", "space_group": "C2/m", "property": "plasma frequency and Fermi velocity", "method": {"name": "r²SCAN", "program": "The DFT code and BoltzTraP2 26.3.1", "known_error": "In our tests on 28 metals, its plasma frequencies missed the measured ones by 13% in the median and were mostly too high, most of all in the magnets Fe and FeSn, at 1.7 and 2.6 times the measured."}, "notes": ["BoltzTraP2 interpolated the bands from 404 irreducible k-points. The sums over the Fermi surface are at 300 K, without spin–orbit coupling. The plasma frequency is Drude's, unscreened. All electrons are taken to have one mean free path λ, which isn't calculated. Correlations that make electrons heavier are left out."], "values": {"plasma_frequency_eV": 3.43, "rms_fermi_velocity_1e5_m_per_s": 3.68, "resistivity_times_mean_free_path_1e-16_ohm_m2": 16.5, "lowest_plasma_frequency_eV": 2.99, "highest_plasma_frequency_eV": 3.81, "resistivity_times_mean_free_path_along_best_axis_1e-16_ohm_m2": 13.3, "resistivity_times_mean_free_path_along_worst_axis_1e-16_ohm_m2": 20.8}, "structure": {"cell": {"a": 9.578, "b": 4.163, "c": 7.937, "beta": 116.64}, "sites": [["Hf", "2a", 0, 0, 0], ["Hf", "4i", 0.3406, 0, 0.3211], ["Cu", "4i", 0.0847, 0, 0.4197], ["Cu", "4i", 0.2932, 0, 0.9598], ["Ga", "4i", 0.3813, 0, 0.7166]], "relaxed_in": "r²SCAN", "starting_structure": "a calculated one from the Alexandria database"}, "ground_state": {"method": "r²SCAN", "program": "dft", "energy_above_hull_meV_per_atom": 54, "magnetic_order": "none"}, "notes_on_the_results": {"notes": ["The plasma frequency is 3.81 eV at 7° from [10−1], 3.42 along b and 2.99 at 19° from [101], with a root mean square of 3.43. On their own k-mesh, these sums have 0.52 states per eV and atom at the Fermi level.", "The resistivity times λ is 13.3 × 10⁻¹⁶ Ω m² at 14° from a, 17.0 along b and 20.8 at 14° from the normal to the ab plane, with a harmonic mean of 16.5.", "The remaining notes are on the crystal's structure and ground state.", "Another structure of this formula, one built by analogy with a form of Hf₃Cu₄Si₂, in space group P-62m, lies 45 meV per atom below the crystal."]}, "run_times": {"this_property": ["r²SCAN single point with band energies, 3 runs (9 atoms, 375 k-points): from 10 s (bands at 164 k-points) to 23 s (bands at 404 k-points) on 16 vCPUs (Intel Xeon), summing to 53 s.", "BoltzTraP2, band interpolation and Boltzmann transport, 2 runs (9 atoms, 6 bands): 3 s (164 irreducible k-points) and 3 s (404 irreducible k-points) on 4 vCPUs (AMD EPYC).", "Together these used 15 vCPU-minutes."]}}